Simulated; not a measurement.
{"formula": "Sr2AsI", "space_group": "R-3m", "property": "relaxed structure and formation energy", "method": {"name": "r²SCAN+rVV10", "program": "dft"}, "notes": ["A learned potential took the relaxation's first steps, and DFT finished it. No distortion of lower symmetry was looked for, except any that an order of spins or orbitals brings, so the crystal may be unstable against one.", "The values with spin–orbit coupling rest on a further run, with no atom moved. All the others leave it out.", "The hull is built from a list of measured and predicted phases of these elements, in the same method. Most of those were relaxed by a learned potential and then loosely by DFT, which in a few left the potential's cell as it was.", "Our list of phases has no other structure of this formula, so none was compared.", "The gap in r²SCAN+rVV10 is typically 20 to 30% too narrow, by our tests."], "structure": {"cell": {"a": 4.588, "c": 23.304}, "sites": [["Sr", "6c", 0, 0, 0.2667], ["As", "3a", 0, 0, 0], ["I", "3b", 0, 0, 0.5]], "relaxed_in": "r²SCAN+rVV10", "before_relaxation": {"source": "a calculated one, made by putting other elements into a structure from the Materials Project or the Crystallography Open Database and relaxing it with the learned potential PET-OMat", "space_group": "R-3m", "cell": {"a": 4.635, "c": 23.702}, "sites": [["Sr", "6c", 0, 0, 0.2675], ["As", "3a", 0, 0, 0], ["I", "3b", 0, 0, 0.5]]}}, "values": {"formation_energy_eV_per_atom": -1.707, "energy_above_hull_meV_per_atom": 0, "cohesive_energy_eV_per_atom": 3.81, "band_gap_eV": 1.72, "gap_is_direct": false, "least_direct_gap_eV": 1.85, "density_g_per_cm3": 4.42, "volume_Å3_per_atom": 35.41, "magnetic_order": "none", "formation_energy_with_spin_orbit_eV_per_atom": -1.7, "band_gap_with_spin_orbit_eV": 1.64, "least_direct_gap_with_spin_orbit_eV": 1.83, "dimensions_of_bonding": 3, "is_polar": false, "nearest_neighbours_Å": {"Sr–As": 3.07, "Sr–I": 3.53}, "neighbours": {"Sr": "3 As at 3.07 Å and 3 I at 3.53 Å [SrAs₃I₃ octahedron, angles 81 to 97°]", "As": "6 Sr at 3.07 Å", "I": "6 Sr at 3.53 Å"}, "lowest_mixture_of_other_formulas": [{"formula": "Sr8As5I", "space_group": "I-4", "share_of_atoms": 0.5, "formation_energy_eV_per_atom": -1.467, "structure_is_from": "Alexandria"}, {"formula": "Sr3AsI3", "space_group": "I4_132", "share_of_atoms": 0.5, "formation_energy_eV_per_atom": -1.833, "structure_is_by_analogy": true}], "energy_above_that_mixture_meV_per_atom": -57}, "notes_on_the_results": {"notes": ["Through its 3 As and 3 I, Sr shares edges with 12 Sr, and corners with 6 Sr (Sr–As/I–Sr 180°).", "The formation energy is relative to fcc Sr (ferromagnetic in r²SCAN+rVV10, unlike the real metal; the moments lower that metal by about 8 meV per Sr atom), grey As and solid I₂.", "The relaxed crystal is itself among the listed phases, one built by analogy with a form of Ca₂AsI.", "No moments survive from a start with parallel spins.", "The band gap is indirect, from Γ to the zone-boundary point k = (0, 0.5, 1). The least direct gap lies at the zone-boundary point k = (0, 0.5, 1). Here k is in the reciprocal axes of the conventional cell."], "on_the_method": {"known_error": "On compounds with a large volume per atom in our tests, it missed measured formation enthalpies by 0.06 eV per atom and volumes by 1.7% on average. Its competing phases and elements may have used any of our builds. Put on one zero, their energies agreed within 0.13 meV per atom in nine of ten, but about one magnetic run in fifty ended in another state."}}, "run_times": {"relaxation_and_ground_state": ["r²SCAN+rVV10 single point, 2 runs (4 atoms): 4 s (49 k-points) and 5 s (64 k-points, spin-polarised) on 4 vCPUs (AMD EPYC).", "r²SCAN+rVV10 relaxation, 2 runs (4 atoms): 7 s (256 k-points, 2 steps) and 8 s (64 k-points, 6 steps) on 4 vCPUs (AMD EPYC).", "r²SCAN+rVV10 single point with band energies, 2 runs (4 atoms, 64 k-points): 4 s (bands at 9 k-points) and 7 s (bands at 48 k-points) on 4 vCPUs (AMD EPYC).", "r²SCAN+rVV10+SOC single point with band energies (4 atoms, 49 k-points, bands at 9 k-points): 7 s on 4 vCPUs (AMD EPYC).", "Together these used 2.8 vCPU-minutes."]}}